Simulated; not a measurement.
{"formula": "Bi3O2(PO4)2", "space_group": "P-1", "property": "electric field gradients and quadrupole couplings", "method": {"name": "r²SCAN", "program": "dft", "known_error": "In our tests on 74 crystals, none a known magnet or with a U, 83 quadrupole couplings lay typically 10% from the measured ones, but small ones can be far off, and in four salts with nearly degenerate d orbitals Fe's Mössbauer splittings were mostly 1.6 to 3 times too large."}, "notes": ["The gradients are for atoms at rest. Vzz is the tensor's principal value of largest size. A coupling is the size of eQVzz/h, for the isotope's tabulated quadrupole moment Q (Stone, IAEA, INDC(NDS)-0833, 2021, and for Bi arXiv:2503.19488). A site's number counts its element's sites in the structure's order. The gradients are calculated with harder PAW data than usual, which can change the gradients at elements other than Bi by about a tenth.", "Spin–orbit coupling is left out, which can move the gradients at and beside Bi. In our tests it moved some heavy elements' by next to nothing, and Bi's in Bi₂Se₃ by over half.", "The gradients are those of the magnetic state, whose order, uneven filling of the orbitals or slight distortion can give a site a gradient or an asymmetry that the structure's symmetry forbids. Where it makes a site's atoms differ, the largest is given. An NQR line leaves out the hyperfine field of that order, which would split it.", "The remaining notes are on the crystal's structure and ground state.", "Without a U, r²SCAN can turn an insulating oxide or halide with moments into a metal.", "r²SCAN can give a metal moments that are too large, or that the real one lacks, and can choose the wrong order."], "caution": "Some of these results are doubtful; see the notes after them.", "structure": {"cell": {"a": 6.762, "b": 7.561, "c": 9.344, "alpha": 106.56, "beta": 92.47, "gamma": 113.22}, "sites": [["Bi", "2i", 0.0649, 0.2165, 0.4297], ["Bi", "2i", 0.161, 0.8642, 0.9887], ["Bi", "2i", 0.3213, 0.3063, 0.8219], ["P", "2i", 0.157, 0.6042, 0.245], ["P", "2i", 0.4548, 0.7376, 0.7319], ["O", "2i", 0.0258, 0.3866, 0.8547], ["O", "2i", 0.0721, 0.0458, 0.8777], ["O", "2i", 0.1454, 0.3864, 0.1836], ["O", "2i", 0.1316, 0.6513, 0.4113], ["O", "2i", 0.1528, 0.104, 0.6085], ["O", "2i", 0.2707, 0.81, 0.7298], ["O", "2i", 0.3649, 0.5025, 0.6597], ["O", "2i", 0.3766, 0.7552, 0.223], ["O", "2i", 0.3635, 0.1572, 0.3475], ["O", "2i", 0.4592, 0.2047, 0.0966]], "relaxed_in": "r²SCAN", "starting_structure": "a calculated one from the Materials Project"}, "values": {"sites": {"Bi1": {"Vzz_1e21_V_per_m2": -31.6, "asymmetry": 0.11, "Vzz_axis": "at 29° to its shortest bond (to O)", "isotope": "209Bi", "quadrupole_coupling_size_MHz": 322, "highest_NQR_line_MHz": 53.7}, "Bi2": {"Vzz_1e21_V_per_m2": -46.2, "asymmetry": 0.14, "Vzz_axis": "at 24° to its shortest bond (to O)", "isotope": "209Bi", "quadrupole_coupling_size_MHz": 472, "highest_NQR_line_MHz": 78.5}, "Bi3": {"Vzz_1e21_V_per_m2": -61.9, "asymmetry": 0.43, "Vzz_axis": "towards a neighbouring O", "isotope": "209Bi", "quadrupole_coupling_size_MHz": 632, "highest_NQR_line_MHz": 104}, "P1": {"Vzz_1e21_V_per_m2": -1.55, "asymmetry": 0.73}, "P2": {"Vzz_1e21_V_per_m2": -1.51, "asymmetry": 0.47}, "O1": {"Vzz_1e21_V_per_m2": 8.54, "asymmetry": 0.35, "isotope": "17O", "quadrupole_coupling_size_MHz": 5.29, "highest_NQR_line_MHz": 1.55}, "O2": {"Vzz_1e21_V_per_m2": -5.21, "asymmetry": 0.26, "isotope": "17O", "quadrupole_coupling_size_MHz": 3.22, "highest_NQR_line_MHz": 0.955}, "O3": {"Vzz_1e21_V_per_m2": 7.53, "asymmetry": 0.42, "isotope": "17O", "quadrupole_coupling_size_MHz": 4.66, "highest_NQR_line_MHz": 1.35}, "O4": {"Vzz_1e21_V_per_m2": 8.77, "asymmetry": 0.46, "isotope": "17O", "quadrupole_coupling_size_MHz": 5.43, "highest_NQR_line_MHz": 1.57}, "O5": {"Vzz_1e21_V_per_m2": -10.1, "asymmetry": 0.2, "isotope": "17O", "quadrupole_coupling_size_MHz": 6.24, "highest_NQR_line_MHz": 1.86}, "O6": {"Vzz_1e21_V_per_m2": 7.46, "asymmetry": 0.49, "isotope": "17O", "quadrupole_coupling_size_MHz": 4.61, "highest_NQR_line_MHz": 1.33}, "O7": {"Vzz_1e21_V_per_m2": -7.5, "asymmetry": 0.97, "isotope": "17O", "quadrupole_coupling_size_MHz": 4.64, "highest_NQR_line_MHz": 1.23}, "O8": {"Vzz_1e21_V_per_m2": 7.99, "asymmetry": 0.63, "isotope": "17O", "quadrupole_coupling_size_MHz": 4.95, "highest_NQR_line_MHz": 1.39}, "O9": {"Vzz_1e21_V_per_m2": 8.02, "asymmetry": 0.8, "isotope": "17O", "quadrupole_coupling_size_MHz": 4.97, "highest_NQR_line_MHz": 1.36}, "O10": {"Vzz_1e21_V_per_m2": 7.12, "asymmetry": 0.59, "isotope": "17O", "quadrupole_coupling_size_MHz": 4.41, "highest_NQR_line_MHz": 1.25}}}, "ground_state": {"method": "r²SCAN", "program": "dft", "energy_above_hull_meV_per_atom": 84, "magnetic_order": "ferromagnetic", "kind_of_order_is_decided_in_this_method": false}, "notes_on_the_results": {"notes": ["By Löwdin's projections, Bi1's p orbital along the axis of Vzz holds 0.53 electrons, and the two across it 0.47 each on average; Bi2's p orbital along the axis of Vzz holds 0.59 electrons, and the two across it 0.47 each on average; Bi3's p orbital along the axis of Vzz holds 0.64 electrons, and the two across it 0.48 each on average. These counts move charge from anions to cations, so they compare only between sites with like neighbours, and to about 0.03 electron. In our tests an imbalance of under 0.2 electron followed the gradient poorly.", "At P1, P2, O1, O2, O3, O4, O5, O6, O7, O8, O9 and O10, a coarser mesh of k-points may change the gradient by up to a quarter, or by 0.04 × 10²¹ V/m² where it is small.", "Where the asymmetry is near 1, Vzz's sign and axis say little.", "The remaining notes are on the crystal's structure and ground state.", "Another structure of this formula, one from the Materials Project in space group P-1 too but with its atoms arranged differently, lies 29 meV per atom below the crystal.", "The magnetic order is undecided, since the lowest states are too close to rank with confidence.", "The ground state's Fermi level lies about 0.3 eV below a gap of about 4.0 eV, with 2 holes between them for every 30 atoms.", "By the formula's charges, its Bi has a partly filled s shell, so in the real crystal those ions may split into two valences, and have no moments. In our tests the lowest forms of BaBiO₃, SrBiO₃ and BiO₂ had two Bi sites and no moments."]}, "run_times": {"this_property": ["r²SCAN single point with electric field gradients, 2 runs (30 atoms, spin-polarised, 800 eV cutoff): 8.1 min (144 k-points) and 11 min (280 k-points) on 16 vCPUs.", "r²SCAN single point (30 atoms, 252 k-points, spin-polarised): 5.9 min on 16 vCPUs (Intel Xeon).", "Together these used 6.5 vCPU-hours."]}}